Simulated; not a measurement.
{"step": "CH3CHCH2* → CH2CHCH2* + H*", "covered_by": "CO*, 8 in the cell, or 7.3 a nm²", "face": "Ir(211)", "about": "Part of a network of reactions for the thermal atomic layer deposition of Ir on itself. The slab was cut from the crystal at rev-vdW-DF2's lattice (a = 3.859 Å), and is 8.5 Å thick, with its lowest 50% of atoms held. It has (111) terraces three atoms wide, between (100) steps. In rev-vdW-DF2's tests of this slab with Cl, CO and an adatom, a finer k-mesh than the energies' moved an energy of adsorption by up to 0.008 eV (0.4%), a wider cell (where the site was the same) by 0.009 eV (0.5%), and more held layers by 0.02 eV (1.2%), where the percentages are of those energies' mean size.", "method": "Plane-wave PAW DFT in our DFT code. rev-vdW-DF2 made the structures and vibrations, from starts that learned potentials proposed, and r²SCAN+rVV10, optB88-vdW and RPBE are single points on those structures. optB88-vdW is close kin to rev-vdW-DF2, so their agreement shows little. RPBE has no dispersion, so it binds large fragments too weakly, to the slab and to each other. A star marks what is adsorbed. Energies are electronic, with no zero-point energy unless they say so. PET-MAD ran with D3 dispersion. The slab is Ir72, with its lowest 36 atoms held, in a cell of 1.09 nm² by 25 Å, with a dipole correction. Its k-mesh is 2×2 shifted for structures and 3×3 shifted for energies, which are extrapolated from a Gaussian smearing of 0.2 eV. Each energy had a search for lower electronic states. rev-vdW-DF2's also tested for a magnet, and the other methods have spin only where it found one. In a bond or a structure the slab's atoms are marked (s) and the layer's (l), and z is from the slab's highest atom under the layer alone. Atoms count as bonded within 1.22 times the sum of their covalent radii plus 0.1 Å, and hollows of different stacking aren't told apart. Wavenumbers are with the slab held still, so by the reduced mass the stretch of a bond to one of its atoms is too low, by up to about half where that atom is much the lighter. The layer is held still too, so the stretch of a heavy atom's bond to one of its light atoms can be several times too low. The layer's copies are spectators, and whatever the equation names is added to them. Every structure has that same count, which stay whole on the slab but are arranged anew, and its energy is taken against the layer alone, as its own search arranged it, which needn't be the lowest way. What is added can squeeze the spectators into the rest of a small cell, which can cost more than on a wide face at this coverage. Only a metal atom that is added, bare or in a complex, may bond to spectators, and not if one of its ligands is their like. Any other bond to one counts as another species, and so as another step. Whether such a layer would form, or last at a process's temperature, isn't tested here. Each reactant and product is at its lowest found, in a cell of its own with the whole layer.", "the_layer_alone_in_rev-vdW-DF2": {"copies_by_their_bonds": {"C to 1 Ir": 8}}, "search": "The learned potential PET-MAD began 18 scans and 40 guesses with the bonds half made, tried tops in 80 further arrangements of the spectators, and refined the lowest. DFT tried 3 of its lowest paths, and a lower one may exist. Moves between sites, of the spectators too, are taken to be faster than the step.", "known_errors": ["Against 15 barriers of small molecules on Ru, Rh, Ir and NiAl, derived from measurements (three are those of functionals that match molecular beams, one of them RPBE), the mean absolute error was 0.41 eV (46% of the mean size) in rev-vdW-DF2, 0.50 (55%) in r²SCAN+rVV10, 0.35 (39%) in optB88-vdW and 0.16 (18%) in RPBE. On average rev-vdW-DF2 put the 7 from the gas 0.56 eV (77%) too low, the 5 splittings on the surface 0.29 eV (31%) too low and the 3 recombinations 0.28 eV (22%) too high. In rev-vdW-DF2, 29 differences between them of over 0.2 eV (0.87 on average) were 58% off, and 86% had the right sign. So rev-vdW-DF2 missed our pass mark (0.2 eV and 25%, with differences under 50% off and 85% right in sign). RPBE met it. Trends between faces are barely tested. No measured case had a halogen, a precursor or a large ligand, or was on Mo or a silicide.", "That check is of clean faces. Among spectators only two values were checked, water's binding among O on Ru and CO's barrier to burning among O on Rh (with 0.44 of a layer, against the measured 0.5), and the mean absolute error was 0.18 eV (20% of the mean size) in rev-vdW-DF2, 0.33 (37%) in r²SCAN+rVV10, 0.18 (21%) in optB88-vdW and 0.27 (30%) in RPBE. These are too few for a pass.", "A lower arrangement may exist. A fragment that is no step's reactant has seldom had such a start.", "Of 161 random states and tops on covered faces, a search twice as long from another seed found one lower by over 0.1 eV for 29 (18%), by 1.12 eV at most, and only a higher one for 25. It found one for 1 of the 2 that had none.", "In 14 random cases with no spin in the narrower cells, VASP's r²SCAN+rVV10 gave the saddles' heights over their two ends within 0.008 eV of this program's on average (1.0% of their mean size), and 0.04 eV at worst."], "outcome": "The top is a saddle that was converged on DFT's forces, with a negative curvature along its mode. DFT relaxations from its two sides gave the structures before and after it. Those could stop at 0.05 eV/Å, so either may be a shelf and no true minimum.", "top_above_the_reactants_eV": {"covered": {"rev-vdW-DF2": 0.42, "r²SCAN+rVV10": 0.35, "optB88-vdW": 0.52, "RPBE": 0.59, "range": "0.24 eV, 51% of their mean size (0.17 eV without RPBE)"}, "clean": {"rev-vdW-DF2": 0.17, "r²SCAN+rVV10": 0.08, "optB88-vdW": 0.27, "RPBE": 0.24}}, "top_above_the_free_molecule_eV": {"covered": {"rev-vdW-DF2": -1.04, "r²SCAN+rVV10": -1.38, "optB88-vdW": -0.98, "RPBE": 0.52, "range": "1.90 eV, 194% of their mean size (0.40 eV without RPBE)", "signs": "differ, but only by RPBE's"}, "clean": {"rev-vdW-DF2": -1.83, "r²SCAN+rVV10": -2.2, "optB88-vdW": -1.69, "RPBE": -0.85}}, "top_above_the_products_eV": {"covered": {"rev-vdW-DF2": 0.68, "r²SCAN+rVV10": 0.75, "optB88-vdW": 0.69, "RPBE": 0.63, "range": "0.12 eV, 17% of their mean size (0.07 eV without RPBE)"}, "clean": {"rev-vdW-DF2": 0.98, "r²SCAN+rVV10": 1.06, "optB88-vdW": 1.0, "RPBE": 0.96}}, "reaction_energy_eV": {"covered": {"rev-vdW-DF2": -0.26, "r²SCAN+rVV10": -0.4, "optB88-vdW": -0.17, "RPBE": -0.04, "range": "0.36 eV, 166% of their mean size (0.23 eV without RPBE)", "signs": "agree"}, "clean": {"rev-vdW-DF2": -0.81, "r²SCAN+rVV10": -0.98, "optB88-vdW": -0.72, "RPBE": -0.71}}, "rise_of_the_top_from_the_clean_face_eV": {"rev-vdW-DF2": 0.79, "r²SCAN+rVV10": 0.82, "optB88-vdW": 0.71, "RPBE": 1.37, "range": "0.66 eV, 72% of their mean size (0.11 eV without RPBE)", "signs": "agree"}, "rates": {"about": "By transition-state theory, at kT/h over the highest in free energy of the top and the two sides, with no tunnelling, diffusion or count of equivalent paths. Where two fragments meet, a constant is per site, and is to be multiplied by both coverages. The adsorbate's atoms vibrate harmonically on a rigid slab, with imaginary modes and those under 50 cm⁻¹ raised to that, which understates the entropy of what is loosely bound. They leave out the layer's own vibrations and the entropy of its arrangements.", "°C": [200, 300, 400], "forward": {"rev-vdW-DF2_zero_point_change_to_the_top_eV": -0.11, "rev-vdW-DF2_prefactor_over_the_top_at_300_°C_per_s": "2.3e+12", "log10_rate_constant_per_s": {"rev-vdW-DF2": [9.0, 9.6, 10.0], "r²SCAN+rVV10": [9.8, 10.2, 10.6], "optB88-vdW": [8.0, 8.7, 9.3], "RPBE": [7.2, 8.1, 8.8], "range": [2.6, 2.1, 1.8], "range_without_RPBE": [1.8, 1.5, 1.3]}}, "backward": {"rev-vdW-DF2_zero_point_change_to_the_top_eV": -0.02, "rev-vdW-DF2_prefactor_over_the_top_at_300_°C_per_s": "8.9e+12", "log10_rate_constant_per_s": {"rev-vdW-DF2": [5.9, 7.1, 8.0], "r²SCAN+rVV10": [5.1, 6.5, 7.5], "optB88-vdW": [5.7, 7.0, 7.9], "RPBE": [6.4, 7.6, 8.4], "range": [1.3, 1.1, 0.9], "range_without_RPBE": [0.8, 0.6, 0.5]}}, "from_the_gas": {"about": "Of an ideal gas that is trapped at every collision, and then either leaves or takes this step, on 15 sites a nm². It assumes a free way to where the path begins, which may be a ready hole in the layer, so the real chance may be orders of magnitude lower.", "collisions_per_site_and_s_at_10_Pa": [12000.0, 11000.0, 10000.0], "log10_chance_per_collision_if_the_way_in_is_free": {"rev-vdW-DF2": [0.0, 0.0, 0.0], "r²SCAN+rVV10": [0.0, 0.0, 0.0], "optB88-vdW": [0.0, 0.0, 0.0], "RPBE": [-10.6, -9.7, -9.0], "range": [10.6, 9.7, 9.0], "range_without_RPBE": [0.0, 0.0, 0.0]}}}, "in_rev-vdW-DF2": {"apart": {"CH3CHCH2*": "C to 1 Ir (×2)", "CH2CHCH2*": "C to 1 Ir (×3)", "H*": "H to 2 Ir"}, "along_the_path": {"before": {"eV_against_the_top_on_the_structures_mesh": -0.02, "parting_C6–H8_Å": 1.22, "bonded": "C to 1 Ir (×3); H to 1 Ir"}, "top": {"eV_against_the_top_on_the_structures_mesh": 0.0, "parting_C6–H8_Å": 1.39, "bonded": "C to 1 Ir (×3); H to 1 Ir"}, "after": {"eV_against_the_top_on_the_structures_mesh": -0.33, "parting_C6–H8_Å": 2.18, "bonded": "C to 1 Ir (×3); H to 2 Ir"}}, "at_the_top": {"bonds_to_the_slab_Å": {"C1–Ir(s)": [2.12], "C4–Ir(s)": [2.19], "C6–Ir(s)": [2.28], "H8–Ir(s)": [1.73]}, "own_bonds_Å": {"C1–H2": 1.1, "C1–H3": 1.1, "C1–C4": 1.48, "C4–H5": 1.09, "C4–C6": 1.45, "C6–H7": 1.1, "C6–H8": 1.39, "C6–H9": 1.09}, "bader_charge_e": 0.07, "bader_charges_e": {"C1": -0.12, "H2": 0.04, "H3": 0.05, "C4": -0.07, "H5": 0.07, "C6": -0.09, "H7": 0.07, "H8": 0.02, "H9": 0.1}, "work_function_eV": {"the_layer_alone": 6.34, "with_it": 5.85}, "wavenumbers_cm-1": "518i 108 172 206 363 417 464 485 597 679 878 915 959 1040 1065 1124 1159 1205 1344 1404 1428 1730 2972 2986 3041 3054 3133", "to_the_nearest_spectators_Å": ["H9–O(l) 2.49", "H9–C(l) 2.50", "H2–C(l) 2.63"], "structure_Å": "C1 0.00 0.00 2.01; H2 -0.30 -0.97 2.43; H3 0.93 0.35 2.48; C4 -1.06 1.03 2.06; H5 -1.98 0.82 2.60; C6 -0.64 2.41 1.93; H7 0.45 2.57 1.95; H8 -0.68 2.93 0.64; H9 -1.20 3.17 2.45; Ir(s) 0.41 -0.16 -0.06; Ir(s) -1.59 1.60 0.02; O(l) -0.13 5.42 2.33; C(l) -3.62 3.17 1.82; C(l) -0.52 -3.22 1.07"}}, "doubts": ["The barrier to getting through the layer from the gas has no estimate here, and may be what limits this step."], "run_times": ["a search for a fragment's layers with the learned potential PET-MAD (116 atoms): 2,679 s on 16 vCPUs (AMD EPYC).", "anneals by molecular dynamics, and relaxations with a learned potential, and not DFT (88 atoms): 122 s on one shared H100.", "relaxations with a learned potential, and not DFT (88 atoms): 2 s on one shared H100.", "rev-vdW-DF2 relaxation of a slab in our DFT code, 5 runs (88 atoms): 229 to 380 s each on 16 vCPUs (AMD EPYC, Intel Xeon).", "rev-vdW-DF2 single point on a slab in our DFT code, with a search for lower electronic states, 3 runs (88 to 97 atoms): 34 to 447 s each on 16 vCPUs (AMD EPYC).", "a search for a fragment's poses with the learned potential PET-MAD (81 atoms): 741 s on 16 vCPUs (Intel Xeon).", "a search for a step's saddles with the learned potential PET-MAD, 2 runs (81 to 97 atoms): 821 to 1,302 s each on 16 vCPUs (AMD EPYC, Intel Xeon).", "a search for a fragment's poses among spectators with the learned potential PET-MAD (97 atoms): 436 s on 16 vCPUs (AMD EPYC).", "rev-vdW-DF2 search for a saddle and its ends in our DFT code, with the learned potential PET-MAD choosing the steps (97 atoms): 844 s on 16 vCPUs (Intel Xeon).", "r²SCAN+rVV10 single point on a slab in our DFT code, with a search for lower electronic states, 2 runs (88 to 97 atoms): 259 to 312 s each on 16 vCPUs (AMD EPYC).", "optB88-vdW single point on a slab in our DFT code, with a search for lower electronic states, 2 runs (88 to 97 atoms): 84 to 129 s each on 16 vCPUs (AMD EPYC, Intel Xeon).", "RPBE single point on a slab in our DFT code, with a search for lower electronic states, 2 runs (88 to 97 atoms): 64 to 173 s each on 16 vCPUs (AMD EPYC, Intel Xeon).", "rev-vdW-DF2 force constants of an adsorbate by finite differences in our DFT code, 2 runs (97 atoms): 1,004 to 2,279 s each on 16 vCPUs (Intel Xeon)."]}